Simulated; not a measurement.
{"formula": "La3YAg4", "space_group": "P4/mmm", "property": "plasma frequency and Fermi velocity", "method": {"name": "r²SCAN", "program": "The DFT code and BoltzTraP2 26.3.1", "known_error": "In our tests on 28 metals, its plasma frequencies missed the measured ones by 13% in the median and were mostly too high, most of all in the magnets Fe and FeSn, at 1.7 and 2.6 times the measured."}, "notes": ["BoltzTraP2 interpolated the bands from 637 irreducible k-points. The sums over the Fermi surface are at 300 K, without spin–orbit coupling. The plasma frequency is Drude's, unscreened. All electrons are taken to have one mean free path λ, which isn't calculated. Correlations that make electrons heavier are left out."], "structure": {"cell": {"a": 3.752, "c": 15.191}, "sites": [["La", "1a", 0, 0, 0], ["La", "2g", 0, 0, 0.2569], ["Y", "1b", 0, 0, 0.5], ["Ag", "2h", 0.5, 0.5, 0.1278], ["Ag", "2h", 0.5, 0.5, 0.3912]], "relaxed_in": "r²SCAN", "starting_structure": "a calculated one from the Alexandria database"}, "values": {"plasma_frequency_eV": 4.57, "rms_fermi_velocity_1e5_m_per_s": 5.39, "resistivity_times_mean_free_path_1e-16_ohm_m2": 13.2, "lowest_plasma_frequency_eV": 4.03, "highest_plasma_frequency_eV": 4.82, "resistivity_times_mean_free_path_along_best_axis_1e-16_ohm_m2": 11.9, "resistivity_times_mean_free_path_along_worst_axis_1e-16_ohm_m2": 16.9}, "ground_state": {"method": "r²SCAN", "program": "dft", "energy_above_hull_meV_per_atom": 10, "magnetic_order": "none"}, "notes_on_the_results": {"notes": ["The plasma frequency is 4.82 eV in the ab plane and 4.03 along c, with a root mean square of 4.57. On their own k-mesh, these sums have 0.74 states per eV and atom at the Fermi level.", "The resistivity times λ is 11.9 × 10⁻¹⁶ Ω m² in the ab plane and 16.9 along c, with a harmonic mean of 13.2."]}, "run_times": {"this_property": ["r²SCAN single point with band energies (8 atoms, 256 k-points, bands at 45 k-points): 21 s on 4 vCPUs (AMD EPYC).", "r²SCAN single point with band energies, 6 runs (8 atoms, 256 k-points): from 11 s (bands at 110 k-points) to 23 s (bands at 637 k-points) on 16 vCPUs (AMD EPYC), summing to 98 s.", "BoltzTraP2, band interpolation and Boltzmann transport, 4 runs (8 atoms, 8 bands): from 5 s (45 irreducible k-points) to 8 s (637 irreducible k-points) on 4 vCPUs (AMD EPYC), summing to 26 s.", "Together these used 29 vCPU-minutes."]}}